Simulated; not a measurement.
{"formula": "Sr6CaSn(BO3)6", "space_group": "R-3", "property": "elastic stiffness", "method": {"name": "r²SCAN, from the stresses under strains of about 1% with the atoms relaxed, at 0 K", "program": "dft", "known_error": "In our tests of r²SCAN on semiconductors and insulators without moments, the bulk modulus was typically 6% from the measured one (167 crystals), and the shear modulus 4%, mostly too high (57)."}, "notes": ["The constants are the independent ones, in Voigt's notation, with x along a and y in the plane of a and b.", "The first three moduli are a polycrystal's, as Hill's means of Reuss's and Voigt's bounds, and they give the sound speeds and the Debye temperature. The hydrostatic bulk modulus is a single crystal's, in the limit of zero pressure. The minimum conductivity is Cahill's estimate of what vibrations alone would carry in the same solid fully disordered, at high temperature, and isn't the crystal's.", "An elastically stable crystal can still have unstable vibrations.", "The values leave out spin–orbit coupling.", "The remaining notes are on the crystal's structure and ground state.", "The gap in r²SCAN is typically 20 to 30% too narrow, by our tests."], "values": {"bulk_modulus_GPa": 79.9, "shear_modulus_GPa": 43.6, "young_modulus_GPa": 111, "poisson_ratio": 0.27, "elastically_stable": true, "elastic_constants_GPa": {"C11": 122, "C12": 39.1, "C13": 59.8, "C33": 181, "C44": 47.0, "C14": -1.3, "C15": 9.5}, "density_g_per_cm3": 4.28, "hydrostatic_bulk_modulus_GPa": 77.4, "bulk_modulus_bounds_GPa": [77.4, 82.4], "shear_modulus_bounds_GPa": [42.3, 44.8], "universal_anisotropy_index": 0.36, "bulk_over_shear_modulus": 1.83, "young_moduli_along_x_y_z_GPa": [95.5, 95.5, 137], "linear_compressibilities_along_x_y_z_per_TPa": [5.52, 5.52, 1.87], "longitudinal_sound_speed_km_per_s": 5.68, "transverse_sound_speed_km_per_s": 3.19, "mean_sound_speed_km_per_s": 3.55, "debye_temperature_K": 454, "minimum_lattice_thermal_conductivity_W_per_m_K": 1.2}, "structure": {"cell": {"a": 12.309, "c": 9.203}, "sites": [["Sr", "18f", 0.034, 0.466, 0.3078], ["Ca", "3a", 0, 0, 0], ["Sn", "3b", 0, 0, 0.5], ["B", "18f", 0.0575, 0.1929, 0.2402], ["O", "18f", 0.0091, 0.2636, 0.188], ["O", "18f", 0.031, 0.8675, 0.1598], ["O", "18f", 0.0362, 0.1587, 0.388]], "relaxed_in": "r²SCAN", "starting_structure": "a calculated one from the Materials Cloud three-dimensional crystals database, as copied in the data set Massive Atomic Diversity"}, "ground_state": {"method": "r²SCAN", "program": "dft", "energy_above_hull_meV_per_atom": 0, "magnetic_order": "none"}, "run_times": {"this_property": ["r²SCAN relaxation in a fixed cell for the elastic constants, 5 runs (32 atoms, 54 k-points): from 12 s (4 steps) to 35 s (5 steps) on 16 vCPUs (AMD EPYC), summing to 2.3 min."]}}